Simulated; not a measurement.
{"material": "amorphous SiO₂/largely crystalline HfO₂ with an oxide layer of 75% Yb and 25% Ta", "family": "dipole layers between amorphous silica and largely crystalline hafnia", "design": {"dopant": "Yb", "codopant": "Ta", "share": 25}, "added_cations_1e14_per_cm2": {"Ta": 1.81, "Yb": 5.44}, "method": "Learned potentials made this structure. NEP89 quenched the two films, and PET-MAD relaxed them, and then, with every mass set to 25 u, melted the middle of the stack at 5000 K, held it at 3200 K for 4.5 ps, cooled it to 1400 K in 9 ps and then to 100 K, and relaxed it. r²SCAN in VASP at 420 eV (PAW, Γ point, dipole correction) then relaxed it for up to 12 steps, towards 0.12 eV/Å. Atoms tagged 0 stayed where the potentials put them, and those tagged 2 moved as one body. A threshold shift is the vacuum step of a blank, which is the same stack with a layer of HfO₂, less this stack's. The learned potential is poor for open 4f shells, so it melted Lu in place of Yb, and only the DFT relaxation tells the two apart. There Yb is trivalent, with its 4f electrons held in the core, so their levels are left out of the gap. Our DFT code has no PAW file of Eu, Gd or Yb with 4f in the core, so VASP calculated these cells. The undoped ones are our DFT code's.", "check_against_measurements": "This method missed its check: for six elements, differences between mean shifts were 0.32 V off, where 0.25 was allowed and predicting no change gives 0.44. That supports a large change's direction, and not its size. The other quantities are unchecked. No measured shift was compared for Yb.", "limits": "There is no silicon channel, gate metal or fixed charge, and the layer was put at the interface by hand. The potentials have no explicit long-range electrostatics. PET-MAD's energies favour large dipoles more than r²SCAN's do, so it probably exaggerates differences between layers. The slab's free faces can set its gap. The melt's height is fixed by an assumed volume for each oxide, which the added thickness mostly repeats.", "note": "This is one small glass. Its step scatters from glass to glass by 0.6 to 1.2 V, depending on the layer, so only the mean of many is a prediction. A state's shares are of its weight inside VASP's PAW spheres, and another division would give other shares.", "zero_of_the_shifts": "The blank only adds HfO₂ to HfO₂, which should shift nothing, yet its vacuum step lies 0.26 ± 0.05 V from that of the stack with no layer, for an unknown cause. So the zero of these shifts is unsure by about that much, and those from the blank were mostly more negative than the measured ones.", "threshold_shift_of_all_cells_V": {"mean": 0.003, "standard_error": 0.075, "cells": 128, "mean_from_the_stack_with_no_layer": 0.268}, "r2SCAN": {"vacuum_step_hafnia_less_silica_eV": -1.311, "slab_gap_eV": 3.657, "highest_filled_state_shares": {"Si": 0.0, "O": 0.93, "Hf": 0.07, "Yb": 0.0, "Ta": 0.0}, "lowest_empty_state_shares": {"Si": 0.0, "O": 0.13, "Hf": 0.24, "Yb": 0.02, "Ta": 0.61}, "threshold_shift_V": -0.294, "largest_force_left_eV_per_angstrom": 0.389, "dopants": {"Ta": {"effective_coordination_number": 5.5, "oxygen_bond_angstrom": 1.974, "share_of_its_oxygens_on_Si": 0.08, "share_of_its_oxygens_on_Hf": 0.92}, "Yb": {"effective_coordination_number": 5.08, "oxygen_bond_angstrom": 2.197, "share_of_its_oxygens_on_Si": 0.4, "share_of_its_oxygens_on_Hf": 0.72}}, "Si_O_Si_bridges": 41, "oxygens_on_one_Si": 14, "O_O_bonds": 0}, "structure_from_the_learned_potentials": {"cell_angstrom": [10.5, 10.5, 30.0], "elements": "Si Si O O Si O O Si O Si Si Si O O O O Si Si O O O O Si O O O O O Si O Si O O O O O Si O Si O Si O O O O O O O O O Si O Si Si Si Si O Si O O O O O Si Si O O O O O O Si O Hf O Hf O O O O O O O O O Hf O Hf Hf O O O O O O Hf Hf O Hf Hf O O O O O O Hf Hf O Hf Hf Hf O O Hf O Hf O O Hf O Hf O O Hf Hf O Hf O O O O O O Hf O O O O Hf O Hf O O O O O Yb Yb O Yb Ta O O Yb O O Ta O Yb O O O O O Yb", "tags": "0110000100011010001011010101101001010110101110000001011100011110110101012221211111212112122112121111211222211121222122222222121122211122112211111111111111111111111111", "positions_angstrom": [[4.136, 7.156, 6.648], [2.687, 1.16, 10.6], [5.925, 3.425, 10.513], [8.192, 3.64, 8.966], [0.783, 10.255, 6.3], [3.46, 0.611, 9.332], [5.888, 6.121, 8.867], [4.01, 6.391, 11.931], [10.328, 5.417, 8.245], [1.398, 2.364, 6.794], [1.23, 7.497, 6.219], [6.796, 6.743, 13.292], [8.795, 9.279, 11.577], [1.045, 3.868, 6.37], [3.155, 2.706, 10.653], [9.166, 0.664, 9.165], [3.33, 0.616, 7.725], [4.938, 7.411, 9.263], [7.378, 5.496, 14.161], [4.761, 0.127, 7.185], [10.204, 0.818, 20.732], [3.751, 2.898, 16.401], [5.347, 4.935, 7.844], [2.496, 6.616, 12.523], [4.253, 4.158, 8.754], [5.185, 6.485, 13.037], [7.31, 9.97, 7.401], [1.312, 6.432, 10.209], [9.046, 7.744, 11.391], [4.71, 5.647, 6.529], [7.545, 3.232, 10.482], [0.608, 2.029, 8.174], [0.932, 1.259, 5.664], [1.114, 0.728, 10.364], [3.703, 7.352, 8.207], [3.983, 4.925, 11.318], [5.804, 9.42, 7.469], [0.666, 0.06, 13.226], [7.357, 4.79, 15.622], [8.168, 1.87, 7.02], [10.476, 1.573, 9.556], [9.794, 10.191, 6.896], [2.744, 9.436, 14.045], [2.582, 1.497, 14.403], [1.31, 5.153, 16.642], [0.265, 6.257, 5.776], [1.03, 7.616, 7.848], [5.348, 8.243, 6.401], [2.071, 10.156, 7.318], [5.714, 8.797, 8.973], [7.937, 3.423, 7.393], [10.264, 2.7, 10.696], [8.584, 0.428, 7.643], [9.799, 3.708, 11.931], [4.357, 3.747, 10.312], [1.065, 6.269, 11.81], [6.418, 3.913, 7.216], [10.377, 4.962, 6.683], [2.784, 7.264, 5.791], [4.386, 7.451, 10.769], [10.406, 7.322, 12.302], [7.79, 1.8, 11.133], [8.919, 4.385, 16.068], [0.256, 6.779, 9.014], [2.265, 0.312, 13.349], [8.387, 4.319, 11.415], [2.973, 2.084, 7.095], [9.462, 7.379, 9.822], [0.846, 8.879, 5.449], [7.721, 6.945, 11.967], [8.918, 4.305, 6.438], [4.192, 3.981, 17.52], [3.531, 0.393, 24.487], [10.151, 7.39, 23.024], [6.017, 2.141, 22.724], [5.812, 7.014, 18.151], [6.014, 5.64, 22.731], [7.524, 3.78, 20.152], [2.064, 1.573, 18.627], [4.695, 3.65, 20.917], [9.614, 5.62, 18.519], [7.147, 8.54, 17.175], [0.766, 9.139, 22.731], [3.352, 3.768, 18.877], [0.763, 5.641, 22.737], [8.688, 5.643, 20.364], [7.647, 6.968, 19.23], [2.238, 2.141, 24.116], [7.596, 9.476, 15.31], [8.779, 3.889, 24.492], [8.74, 2.146, 22.528], [7.759, 0.681, 16.747], [5.592, 0.973, 18.235], [3.493, 2.148, 22.532], [5.643, 9.044, 19.194], [10.15, 3.89, 23.02], [2.795, 2.415, 20.403], [3.098, 0.484, 11.982], [5.911, 2.573, 19.693], [3.972, 10.12, 18.824], [6.016, 9.14, 22.728], [6.756, 8.066, 14.209], [9.901, 3.955, 20.898], [3.491, 9.138, 22.535], [3.529, 3.89, 24.49], [8.737, 5.64, 22.535], [2.237, 5.639, 24.12], [1.381, 7.78, 20.029], [3.03, 7.357, 20.906], [9.125, 7.626, 17.768], [2.236, 9.139, 24.119], [7.22, 10.181, 18.494], [8.779, 0.393, 24.482], [8.778, 7.39, 24.494], [7.486, 9.139, 24.116], [5.711, 3.508, 17.906], [10.154, 0.391, 23.015], [6.338, 3.889, 24.541], [3.488, 5.64, 22.534], [7.488, 2.141, 24.112], [3.528, 7.39, 24.488], [4.904, 0.391, 23.017], [6.34, 0.392, 24.541], [1.088, 3.889, 24.547], [3.397, 5.414, 20.446], [7.486, 5.639, 24.118], [6.891, 3.22, 15.363], [2.129, 1.54, 16.322], [1.091, 0.391, 24.542], [1.088, 7.392, 24.551], [6.338, 7.391, 24.544], [5.126, 5.984, 19.602], [4.382, 1.002, 20.364], [6.761, 5.814, 16.722], [4.9, 3.89, 23.016], [8.74, 9.136, 22.533], [0.707, 7.819, 17.962], [0.846, 10.444, 16.468], [0.766, 2.142, 22.728], [4.9, 7.388, 23.018], [2.066, 9.606, 19.491], [10.333, 4.083, 17.405], [10.122, 7.139, 20.824], [1.998, 4.018, 21.004], [5.728, 10.309, 15.191], [8.648, 0.276, 14.227], [7.467, 1.187, 19.99], [8.953, 2.193, 15.16], [0.615, 9.038, 14.888], [3.601, 0.081, 16.844], [0.39, 0.194, 18.61], [2.318, 6.64, 17.168], [9.119, 9.403, 18.735], [2.036, 6.104, 19.056], [5.641, 1.664, 16.22], [0.482, 4.792, 12.152], [3.973, 7.989, 17.529], [9.052, 2.301, 20.403], [9.315, 8.244, 15.826], [9.221, 0.659, 12.19], [0.363, 2.551, 16.174], [9.612, 2.76, 13.23], [9.744, 2.444, 18.63], [4.009, 5.522, 17.041], [2.114, 7.639, 15.62], [4.113, 8.963, 15.503]]}, "structure_after_r2SCAN": {"cell_angstrom": [10.5, 10.5, 30.0], "elements": "Si Si O O Si O O Si O Si Si Si O O O O Si Si O O O O Si O O O O O Si O Si O O O O O Si O Si O Si O O O O O O O O O Si O Si Si Si Si O Si O O O O O Si Si O O O O O O Si O Hf O Hf O O O O O O O O O Hf O Hf Hf O O O O O O Hf Hf O Hf Hf O O O O O O Hf Hf O Hf Hf Hf O O Hf O Hf O O Hf O Hf O O Hf Hf O Hf O O O O O O Hf O O O O Hf O Hf O O O O O Yb Yb O Yb Ta O O Yb O O Ta O Yb O O O O O Yb", "tags": "0110000100011010001011010101101001010110101110000001011100011110110101012221211111212112122112121111211222211121222122222222121122211122112211111111111111111111111111", "positions_angstrom": [[4.136, 7.156, 6.648], [2.688, 1.194, 10.585], [5.945, 3.376, 10.496], [8.192, 3.64, 8.966], [0.783, 10.255, 6.3], [3.46, 0.611, 9.332], [5.888, 6.121, 8.867], [4.063, 6.393, 11.952], [10.328, 5.417, 8.245], [1.398, 2.364, 6.794], [1.23, 7.497, 6.219], [6.798, 6.932, 13.404], [8.944, 9.372, 11.576], [1.045, 3.868, 6.37], [3.135, 2.746, 10.603], [9.166, 0.664, 9.165], [3.33, 0.616, 7.725], [4.938, 7.411, 9.263], [7.447, 5.73, 14.286], [4.761, 0.127, 7.185], [10.406, 1.048, 20.697], [3.934, 3.138, 16.433], [5.347, 4.935, 7.844], [2.545, 6.621, 12.513], [4.253, 4.158, 8.754], [5.224, 6.571, 13.072], [7.31, 9.97, 7.401], [1.335, 6.446, 10.193], [9.11, 7.817, 11.424], [4.71, 5.647, 6.529], [7.57, 3.24, 10.491], [0.608, 2.029, 8.174], [0.932, 1.259, 5.664], [1.107, 0.755, 10.381], [3.703, 7.352, 8.207], [4.091, 4.913, 11.373], [5.804, 9.42, 7.469], [0.784, 0.177, 13.3], [7.643, 5.036, 15.738], [8.168, 1.87, 7.02], [10.467, 1.591, 9.556], [9.794, 10.191, 6.896], [2.92, 9.666, 14.13], [2.682, 1.748, 14.347], [1.694, 5.212, 16.636], [0.265, 6.257, 5.776], [1.03, 7.616, 7.848], [5.348, 8.243, 6.401], [2.071, 10.156, 7.318], [5.714, 8.797, 8.973], [7.937, 3.423, 7.393], [10.297, 2.755, 10.674], [8.584, 0.428, 7.643], [9.831, 3.767, 11.912], [4.382, 3.751, 10.314], [1.11, 6.309, 11.799], [6.418, 3.913, 7.216], [10.377, 4.962, 6.683], [2.784, 7.264, 5.791], [4.411, 7.443, 10.774], [10.463, 7.362, 12.301], [7.869, 1.827, 11.166], [9.246, 4.656, 16.006], [0.256, 6.779, 9.014], [2.378, 0.482, 13.383], [8.399, 4.36, 11.409], [2.973, 2.084, 7.095], [9.47, 7.378, 9.853], [0.846, 8.879, 5.449], [7.758, 7.133, 12.102], [8.918, 4.305, 6.438], [4.322, 4.23, 17.578], [3.73, 0.645, 24.442], [10.35, 7.642, 22.979], [6.216, 2.393, 22.679], [5.874, 7.253, 18.205], [6.214, 5.892, 22.686], [7.684, 3.959, 20.183], [2.411, 1.673, 18.629], [4.83, 3.895, 20.845], [9.733, 5.795, 18.5], [7.212, 8.757, 17.166], [0.965, 9.391, 22.686], [3.353, 4.086, 18.863], [0.962, 5.893, 22.692], [8.811, 5.88, 20.334], [7.734, 7.197, 19.239], [2.437, 2.393, 24.071], [7.701, 9.701, 15.314], [8.978, 4.141, 24.447], [8.939, 2.398, 22.483], [7.914, 0.83, 16.76], [5.786, 1.192, 18.254], [3.692, 2.4, 22.487], [5.706, 9.279, 19.133], [10.35, 4.143, 22.976], [3.021, 2.69, 20.413], [3.145, 0.563, 11.973], [6.101, 2.732, 19.75], [4.041, 10.436, 18.76], [6.215, 9.392, 22.683], [6.607, 8.253, 14.348], [10.059, 4.224, 20.879], [3.69, 9.391, 22.49], [3.728, 4.142, 24.445], [8.936, 5.892, 22.49], [2.436, 5.891, 24.075], [1.299, 7.995, 19.844], [2.604, 7.5, 21.087], [9.133, 7.746, 17.636], [2.436, 9.391, 24.074], [7.365, 10.347, 18.513], [8.978, 0.645, 24.437], [8.977, 7.642, 24.449], [7.685, 9.391, 24.071], [5.808, 3.746, 18.06], [10.353, 0.643, 22.97], [6.537, 4.141, 24.496], [3.687, 5.892, 22.489], [7.687, 2.393, 24.067], [3.727, 7.642, 24.444], [5.103, 0.643, 22.972], [6.54, 0.644, 24.497], [1.287, 4.141, 24.503], [3.374, 5.724, 20.448], [7.685, 5.891, 24.074], [7.154, 3.463, 15.571], [2.362, 1.734, 16.272], [1.29, 0.644, 24.497], [1.287, 7.644, 24.506], [6.537, 7.643, 24.499], [5.106, 6.505, 19.794], [4.56, 1.215, 20.373], [7.194, 6.091, 16.888], [5.099, 4.142, 22.971], [8.939, 9.389, 22.488], [0.752, 7.874, 17.659], [1.066, 10.662, 16.473], [0.965, 2.394, 22.683], [5.1, 7.64, 22.973], [2.169, 9.727, 19.3], [10.619, 4.333, 17.381], [10.14, 7.384, 20.78], [2.13, 4.225, 21.056], [5.91, 10.619, 15.121], [8.753, 0.484, 14.259], [7.7, 1.371, 19.942], [9.142, 2.369, 15.228], [0.78, 9.19, 14.98], [3.849, 0.34, 16.754], [0.529, 0.496, 18.572], [2.508, 6.874, 17.059], [9.308, 9.548, 18.605], [2.187, 6.423, 18.958], [5.8, 1.9, 16.256], [0.517, 4.838, 12.138], [4.103, 8.21, 17.383], [9.246, 2.553, 20.388], [9.355, 8.45, 15.725], [9.342, 0.732, 12.243], [0.549, 2.717, 16.237], [9.681, 2.842, 13.233], [10.01, 2.702, 18.626], [4.336, 5.79, 17.102], [2.26, 7.71, 15.435], [4.426, 9.142, 15.397]]}, "run_times": ["melt and quench of 2 cells with the learned potential PET-MAD, 64 runs (166 atoms): 2,061 to 5,567 s each on 4 vCPUs (AMD EPYC, Intel Xeon).", "r²SCAN relaxation in VASP, 128 runs (166 atoms): 935 to 7,889 s each on 16 vCPUs (AMD EPYC, Intel Xeon).", "HSE06 single point in VASP, 4 runs (166 atoms): 1,552 to 1,945 s each on 16 vCPUs (AMD EPYC)."]}